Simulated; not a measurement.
{"formula": "MgNiIrZn", "space_group": "F-43m", "property": "Mössbauer parameters", "of": {"nucleus": "193Ir"}, "method": {"name": "r²SCAN", "program": "dft", "known_error": "In our tests its isomer shifts missed 7 measured ones by 0.12 mm/s on average, of a range of 2.5, but none was in an alloy."}, "notes": ["The parameters are for atoms at rest. They are calculated with harder PAW data than usual. Velocities are for the γ ray of 73 keV.", "The isomer shift is against Ir metal, from the density at the nucleus by a straight line that is fitted to the measured shifts of 7 sites. So few sites make the known error itself unsure, and five of them are complex ions, which we calculated in salts of our own choice.", "The values leave out spin–orbit coupling."], "structure": {"cell": {"a": 5.975}, "sites": [["Mg", "4a", 0, 0, 0], ["Ni", "4c", 0.25, 0.25, 0.25], ["Ir", "4d", 0.75, 0.75, 0.75], ["Zn", "4b", 0.5, 0.5, 0.5]], "relaxed_in": "r²SCAN", "starting_structure": "a calculated one from the Alexandria database"}, "values": {"sites": {"Ir": {"isomer_shift_mm_per_s": -0.27, "quadrupole_splitting_mm_per_s": 0}}}, "ground_state": {"method": "r²SCAN", "program": "dft", "energy_above_hull_meV_per_atom": 82, "magnetic_order": "none"}, "notes_on_the_results": {"notes": ["By Löwdin's projections, Ir's d orbitals hold 8.67 electrons. These counts move charge from anions to cations, so they compare only between sites with like neighbours, and to about 0.03 electron."]}, "run_times": {"this_property": ["r²SCAN single point with electric field gradients, 2 runs (4 atoms, 800 eV cutoff): 44 s (19×19×19 k-mesh) and 1.8 min (27×27×27 k-mesh) on 4 vCPUs (AMD EPYC).", "r²SCAN single point (4 atoms, 16×16×16 k-mesh): 16 s on 4 vCPUs (AMD EPYC).", "Together these used 11 vCPU-minutes."]}}